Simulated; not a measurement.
{"material": "amorphous Nb₂₅Ni₂₅Ti₂₅Zr₂₅", "nominal_atomic_percent": {"Nb": 25.0, "Ni": 25.0, "Ti": 25.0, "Zr": 25.0}, "how_its_cells_were_made": "The learned potential PET-MAD-S 1.6 cooled 6 melts of about 96 atoms (starting temperature 1800 to 2200 K) at 14 to 17 K/ps, with its pressure corrected to DFT's, to 45% of their starting temperature, and then to 300 K in a few ps. VASP, in r²SCAN at one k-point, without spin, then relaxed each glass's atoms and volume at 0 K. So fast a quench leaves more disorder than a real glass has, and the composition may really crystallise or unmix.", "cell": "Number 2 of 6. One cell's values scatter about the glass's.", "atoms_in_the_cell": {"Nb": 24, "Ni": 24, "Ti": 24, "Zr": 24}, "structure": {"method": "A learned potential's quench, relaxed in r²SCAN by VASP.", "cubic_cell_side_angstrom": 11.824, "positions_angstrom": {"Nb": [[11.73, 4.41, 1.05], [5.57, 5.36, 8.06], [0.88, 6.94, 4.7], [6.21, 7.21, 4.0], [10.78, 5.04, 5.34], [2.02, 4.34, 5.81], [1.04, 9.91, 4.13], [0.03, 11.11, 10.25], [10.13, 10.77, 8.12], [3.35, 5.54, 3.16], [2.68, 9.1, 6.52], [0.93, 4.15, 3.43], [5.87, 4.52, 5.14], [7.06, 7.74, 0.71], [8.54, 0.76, 4.32], [4.44, 10.23, 9.28], [10.25, 1.96, 7.73], [2.56, 10.89, 2.36], [7.13, 10.52, 8.48], [4.08, 3.13, 3.91], [5.86, 1.48, 5.17], [10.75, 11.82, 5.58], [2.68, 5.05, 0.56], [7.69, 6.06, 6.73]], "Ni": [[9.7, 4.47, 7.57], [11.79, 1.53, 9.5], [5.06, 3.19, 9.33], [1.55, 0.27, 0.29], [3.72, 3.02, 11.17], [8.44, 7.21, 2.66], [1.61, 2.32, 7.64], [2.73, 7.28, 10.99], [11.1, 8.36, 8.92], [6.26, 2.8, 7.24], [9.29, 2.54, 0.96], [4.99, 8.45, 11.17], [7.83, 5.78, 10.88], [6.57, 10.95, 5.51], [5.1, 9.89, 1.63], [10.62, 5.9, 2.95], [4.78, 3.21, 1.45], [10.09, 10.56, 3.45], [9.14, 9.23, 1.4], [0.39, 8.71, 11.18], [8.29, 5.11, 4.01], [2.96, 8.08, 3.7], [10.57, 6.74, 7.12], [8.84, 8.39, 7.72]], "Ti": [[10.62, 8.34, 3.21], [7.93, 0.73, 7.12], [1.62, 9.26, 9.0], [11.33, 1.44, 0.32], [5.15, 0.43, 2.75], [0.18, 4.16, 8.13], [11.75, 0.69, 2.97], [11.75, 2.46, 5.45], [8.68, 9.96, 5.83], [9.09, 7.31, 5.08], [4.46, 0.85, 0.22], [5.88, 0.98, 9.35], [6.09, 8.55, 6.57], [1.21, 3.15, 10.8], [11.68, 10.19, 1.26], [11.42, 9.0, 6.24], [4.25, 7.61, 1.6], [10.24, 7.1, 0.45], [4.01, 7.59, 8.84], [8.47, 3.2, 5.67], [9.54, 6.4, 9.25], [10.08, 3.04, 3.24], [5.92, 5.34, 2.08], [3.9, 2.66, 7.01]], "Zr": [[5.22, 5.6, 11.04], [2.84, 0.99, 9.66], [7.34, 9.82, 3.15], [7.1, 2.7, 2.87], [1.12, 11.61, 7.33], [6.9, 7.88, 9.44], [2.92, 4.71, 9.02], [2.5, 0.85, 4.76], [0.48, 6.18, 10.42], [2.3, 2.2, 1.72], [2.88, 9.87, 11.64], [6.58, 10.63, 11.51], [6.85, 2.66, 11.7], [1.31, 6.79, 7.51], [4.46, 9.89, 4.41], [1.15, 7.44, 1.69], [3.98, 6.58, 5.88], [8.89, 0.72, 10.15], [7.76, 3.7, 8.97], [4.45, 11.57, 7.05], [9.38, 9.43, 10.7], [8.63, 4.98, 1.35], [10.17, 3.77, 10.58], [8.99, 0.04, 1.42]]}}, "density": {"method": "The volume that VASP's r²SCAN gave after the learned potential's quench.", "known_error": "Against 31 measured amorphous metals it was 3% high on average, and its root-mean-square error in a change was 9%.", "g_per_cm3": 7.01}, "resistivity": {"method": "Calculated by the Kubo–Greenwood formula, in r²SCAN without spin, by our plane-wave PAW DFT code, at 500 eV on a shifted 3×3×3 mesh. The formula's delta function is broadened to a half-width of 0.1 eV at 1/e of its height. The conductivity is averaged over the axes. The structure is VASP's relaxed one, with no thermal motion, so the temperature enters only by the Fermi function. Spin–orbit coupling, localisation beyond the cell, and a real sample's impurities, voids and surfaces are left out.", "known_error": "It narrowly missed our bar on 93 measured amorphous metals with under 40% of Mn, Fe and Co. It was about 10% low on average, and the root-mean-square error of the logarithm was 26% (32% among films), against 53% for one constant. By a split made afterwards, the 71 that are based on transition metals give 21% against 28%, with 83% of clearly different pairs in the right order, where our bar is 85%. All ten that measure over 300 µΩ cm came out at 0.4 to 0.7 of that. Only one of the 93 held nitrogen, and none was a boride or phosphide of an early transition metal.", "at_300_k_microohm_cm": 149.0, "at_other_broadenings_microohm_cm": {"0.05 eV": 148.0, "0.2 eV": 146.0, "0.4 eV": 139.0}, "notes_on_the_results": {"cautions": ["Among the checked alloys that were calculated at 100 to 200 µΩ cm, one constant did as well as this method (22%), so a small difference from another such alloy may not be real."]}}, "density_of_states": {"method": "Our sums over the same levels, in r²SCAN without spin, by our plane-wave PAW DFT code, each broadened by exp(−x²/s²) with s = 0.15 eV, and counting both spins.", "known_error": "It wasn't checked against measurements. A measured Sommerfeld coefficient is larger than the bare one, by the electrons' coupling to vibrations and spins.", "at_the_fermi_level_per_ev_and_atom": 1.0}, "run_times": ["r²SCAN ground state and Kubo–Greenwood sums in our DFT code (96 atoms): 323 s on 16 vCPUs (AMD EPYC)."]}